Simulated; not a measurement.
{"formula": "Pd8CuGa2", "space_group": "Immm", "property": "Bader charges", "method": {"name": "r²SCAN, with Bader's analysis of the density", "program": "our DFT code", "known_error": "In our tests on over 100 crystals, our DFT code's and VASP's mean charges of an element differed by 0.01 e in the median, and by about 0.3 e at most, in perchlorates, where our DFT code's match a calculation with all the electrons."}, "notes": ["Sites are numbered by element in the order of the structure's list, and are given only where an element's atoms differ by 0.05 e or more.", "A Bader charge is not an oxidation state: in a salt it's usually smaller, and in an alloy it also counts how the atoms share the space.", "Our own script averages the atoms' charges, and gives any maximum of the density on a bond between two like atoms of a non-metal or metalloid to those atoms.", "Electrons between the atoms, as in an electride, count as an atom's unless the density has a maximum there."], "structure": {"cell": {"a": 4.053, "b": 6.939, "c": 11.562}, "sites": [["Pd", "4g", 0, 0.307, 0], ["Pd", "4i", 0, 0, 0.1439], ["Pd", "8l", 0, 0.2215, 0.3412], ["Cu", "2b", 0, 0.5, 0.5], ["Ga", "4j", 0.5, 0, 0.3052]], "relaxed_in": "r²SCAN", "starting_structure": "a calculated one from the Alexandria database"}, "values": {"mean_charges_e": {"Pd": -0.21, "Cu": 0.27, "Ga": 0.7}, "charges_of_unlike_sites_e": {"Pd1": -0.18, "Pd2": -0.17, "Pd3": -0.24}, "mean_basin_volumes_Å3": {"Pd": 16.1, "Cu": 11.4, "Ga": 11.1}}, "ground_state": {"method": "r²SCAN", "program": "our DFT code", "energy_above_hull_meV_per_atom": 43, "magnetic_order": "none"}, "run_times": {"this_property": ["Our DFT code, r²SCAN single point with Bader charges (11 atoms, 540 k-points): 56 s on 4 vCPUs (Intel Xeon)."]}}